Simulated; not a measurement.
{"material": "amorphous SiO₂/largely crystalline HfO₂ with an oxide layer of 75% Sc and 25% La", "family": "dipole layers between amorphous silica and largely crystalline hafnia", "design": {"dopant": "La", "codopant": "Sc", "share": 75}, "added_cations_1e14_per_cm2": {"La": 1.81, "Sc": 5.44}, "method": "Learned potentials made this structure. NEP89 quenched the two films, and PET-MAD relaxed them, and then, with every mass set to 25 u, melted the middle of the stack at 5000 K, held it at 3200 K for 4.5 ps, cooled it to 1400 K in 9 ps and then to 100 K, and relaxed it. r²SCAN at 500 eV (PAW, Γ point, dipole correction) then relaxed it for up to 12 steps, towards 0.12 eV/Å. Atoms tagged 0 stayed where the potentials put them, and those tagged 2 moved as one body. The undoped stacks' and crystalline oxides' values were calculated beforehand in the DFT code, with the same PAW files. A threshold shift is the vacuum step of a blank, which is the same stack with a layer of HfO₂, less this stack's.", "check_against_measurements": "This method missed its check: for six elements, differences between mean shifts were 0.32 V off, where 0.25 was allowed and predicting no change gives 0.44. That supports a large change's direction, and not its size. The other quantities are unchecked. Measured with Sc alone, in other stacks: −0.05 V for a whole film of its oxide, with fixed charge taken out (Adachi et al., ECS Transactions 11(4), 157, 2007).", "limits": "There is no silicon channel, gate metal or fixed charge, and the layer was put at the interface by hand. The potentials have no explicit long-range electrostatics. PET-MAD's energies favour large dipoles more than r²SCAN's do, so it probably exaggerates differences between layers. The slab's free faces can set its gap. The melt's height is fixed by an assumed volume for each oxide, which the added thickness mostly repeats.", "note": "This is one small glass. Its step scatters from glass to glass by 0.6 to 1.2 V, depending on the layer, so only the mean of many is a prediction. A state's shares are as the DFT code divides it among the atoms, and another division would give other shares.", "zero_of_the_shifts": "The blank only adds HfO₂ to HfO₂, which should shift nothing, yet its vacuum step lies 0.26 ± 0.05 V from that of the stack with no layer, for an unknown cause. So the zero of these shifts is unsure by about that much, and those from the blank were mostly more negative than the measured ones.", "threshold_shift_of_all_cells_V": {"mean": -0.344, "standard_error": 0.061, "cells": 128, "mean_from_the_stack_with_no_layer": -0.079}, "r2SCAN": {"vacuum_step_hafnia_less_silica_eV": -0.674, "slab_gap_eV": 4.504, "highest_filled_state_shares": {"O": 0.95, "Si": 0.0, "Hf": 0.04, "Sc": 0.0, "La": 0.0}, "lowest_empty_state_shares": {"O": 0.39, "Si": 0.0, "Hf": 0.57, "Sc": 0.02, "La": 0.01}, "threshold_shift_V": -0.722, "largest_force_left_eV_per_angstrom": 0.109, "dopants": {"La": {"effective_coordination_number": 5.14, "oxygen_bond_angstrom": 2.428, "share_of_its_oxygens_on_Si": 0.27, "share_of_its_oxygens_on_Hf": 0.55}, "Sc": {"effective_coordination_number": 4.39, "oxygen_bond_angstrom": 2.031, "share_of_its_oxygens_on_Si": 0.35, "share_of_its_oxygens_on_Hf": 0.55}}, "Si_O_Si_bridges": 42, "oxygens_on_one_Si": 12, "O_O_bonds": 0}, "structure_from_the_learned_potentials": {"cell_angstrom": [10.5, 10.5, 29.0], "elements": "O O Si O Si O O O O O Si Si O O O O O O O Si O O Si O O O O O Si O O O O Si O Si O Si O O Si O O O Si O O O Si O Si Si Si Si Si O O O O O O O O O Si Si Si Si O Si O Si O O O Hf O O O O O O O Hf Hf O O O O O Hf Hf O O O O O O Hf Hf O O Hf O Hf O O Hf Hf O Hf Hf O O Hf O Hf O O Hf O O O O O O Hf O Hf O O Hf O O O Hf O Hf Hf O O Hf Hf O Sc O Sc O O O La O Sc La Sc O O O Sc O O O O Sc", "tags": "11101100100001111100010011001010101110101001101101000000001100000111111121221212111222211121221111211111122112211222122221212222112211121122211211111111111111111111", "positions_angstrom": [[2.948, 10.012, 12.377], [10.1, 4.724, 9.486], [1.323, 0.674, 9.378], [2.556, 7.418, 8.765], [2.301, 0.973, 12.136], [0.78, 0.984, 12.747], [2.048, 0.667, 7.938], [3.734, 3.728, 6.005], [1.295, 9.621, 9.878], [0.396, 8.59, 7.721], [4.088, 7.032, 8.415], [5.14, 9.681, 6.886], [4.251, 5.845, 7.328], [5.134, 3.481, 14.12], [3.318, 1.985, 12.901], [7.942, 3.666, 12.7], [0.173, 7.291, 9.927], [1.244, 3.77, 11.965], [7.866, 5.01, 7.616], [4.957, 4.532, 6.689], [5.914, 10.472, 8.088], [8.268, 10.455, 9.286], [1.022, 4.642, 8.578], [4.654, 8.32, 7.625], [8.372, 1.998, 10.879], [5.414, 10.074, 13.58], [7.579, 8.41, 7.916], [7.849, 2.363, 8.355], [10.144, 0.138, 13.547], [9.134, 9.117, 5.844], [9.616, 9.291, 12.819], [1.551, 3.405, 7.667], [7.039, 4.078, 10.068], [1.189, 8.236, 9.069], [4.037, 7.867, 13.41], [9.567, 6.125, 10.23], [6.518, 8.774, 10.234], [7.139, 3.821, 8.435], [2.297, 6.163, 12.259], [9.204, 5.132, 5.473], [2.378, 4.747, 11.392], [6.347, 9.361, 5.81], [3.873, 10.435, 6.213], [2.159, 4.91, 9.75], [3.922, 9.518, 13.616], [7.524, 7.031, 5.729], [6.468, 6.863, 12.02], [10.371, 1.417, 9.233], [2.306, 0.413, 6.355], [2.191, 1.377, 10.555], [7.704, 5.474, 6.067], [7.001, 9.549, 8.911], [0.225, 5.644, 5.86], [2.143, 3.384, 6.125], [7.676, 8.526, 6.291], [5.615, 3.677, 7.906], [6.231, 4.824, 5.661], [2.024, 1.841, 5.621], [5.166, 6.667, 9.609], [3.885, 4.212, 11.72], [0.423, 7.21, 5.404], [0.58, 5.734, 7.454], [1.295, 9.807, 5.689], [1.266, 4.502, 5.296], [0.193, 8.676, 6.129], [2.875, 6.77, 13.696], [6.531, 7.124, 10.463], [8.755, 1.466, 9.392], [8.038, 6.594, 9.932], [7.248, 3.091, 11.347], [5.838, 2.452, 11.874], [4.513, 3.055, 12.669], [9.136, 6.883, 21.87], [9.119, 0.763, 18.14], [7.386, 9.635, 23.643], [5.639, 8.346, 23.263], [3.818, 0.145, 19.956], [2.14, 4.363, 21.68], [3.907, 5.204, 19.956], [3.89, 1.953, 23.702], [3.144, 9.77, 15.007], [6.026, 10.07, 17.89], [7.99, 9.511, 15.894], [9.142, 3.104, 23.268], [0.388, 0.519, 22.169], [5.644, 4.354, 21.683], [0.392, 1.953, 23.697], [8.476, 8.424, 18.661], [0.368, 8.421, 19.496], [7.318, 0.231, 20.04], [9.137, 8.347, 23.262], [9.274, 9.875, 19.642], [3.883, 9.637, 23.638], [7.387, 7.195, 23.69], [2.212, 3.026, 18.084], [1.496, 10.428, 17.666], [9.927, 4.916, 17.66], [0.052, 2.204, 16.477], [7.388, 5.764, 22.163], [5.328, 9.316, 19.665], [5.742, 7.626, 18.622], [7.685, 3.135, 18.96], [6.996, 8.217, 17.113], [0.552, 0.404, 20.035], [0.709, 1.691, 18.269], [3.885, 7.197, 23.689], [3.888, 4.392, 23.635], [1.945, 4.436, 19.524], [9.067, 0.701, 16.047], [0.383, 9.638, 23.634], [3.886, 5.766, 22.163], [9.152, 4.297, 19.529], [7.339, 1.793, 16.256], [7.392, 1.951, 23.704], [3.888, 0.519, 22.175], [0.39, 4.394, 23.631], [2.186, 9.387, 19.446], [5.642, 9.605, 21.685], [2.138, 6.885, 21.865], [5.642, 3.101, 23.27], [2.141, 1.633, 21.881], [0.341, 7.595, 16.646], [5.638, 6.879, 21.873], [2.875, 8.37, 17.646], [2.135, 9.609, 21.68], [9.14, 4.358, 21.68], [2.141, 3.105, 23.266], [5.641, 1.63, 21.888], [1.704, 9.033, 16.132], [0.252, 3.08, 19.729], [9.138, 1.633, 21.884], [7.389, 0.516, 22.176], [0.281, 5.691, 20.004], [10.359, 4.61, 14.579], [6.041, 7.254, 15.58], [2.137, 8.349, 23.259], [3.68, 8.081, 20.0], [5.783, 4.341, 19.331], [0.387, 5.768, 22.158], [7.392, 4.391, 23.638], [9.132, 9.608, 21.683], [6.812, 1.423, 18.262], [10.012, 6.996, 18.25], [0.388, 7.198, 23.685], [8.841, 5.547, 15.68], [7.449, 5.454, 20.023], [7.043, 2.787, 14.446], [1.565, 7.567, 14.293], [8.936, 1.199, 14.002], [3.375, 5.656, 14.788], [6.994, 8.421, 13.609], [5.149, 5.155, 17.556], [3.875, 6.771, 18.429], [1.53, 4.336, 16.166], [9.997, 4.067, 12.753], [0.188, 10.192, 15.052], [2.118, 5.698, 17.998], [7.211, 4.473, 15.364], [5.373, 5.37, 15.571], [8.223, 6.63, 17.178], [5.281, 2.504, 18.811], [9.767, 5.889, 11.844], [8.851, 6.985, 14.299], [10.323, 7.419, 13.201]]}, "structure_after_r2SCAN": {"cell_angstrom": [10.5, 10.5, 29.0], "elements": "O O Si O Si O O O O O Si Si O O O O O O O Si O O Si O O O O O Si O O O O Si O Si O Si O O Si O O O Si O O O Si O Si Si Si Si Si O O O O O O O O O Si Si Si Si O Si O Si O O O Hf O O O O O O O Hf Hf O O O O O Hf Hf O O O O O O Hf Hf O O Hf O Hf O O Hf Hf O Hf Hf O O Hf O Hf O O Hf O O O O O O Hf O Hf O O Hf O O O Hf O Hf Hf O O Hf Hf O Sc O Sc O O O La O Sc La Sc O O O Sc O O O O Sc", "tags": "11101100100001111100010011001010101110101001101101000000001100000111111121221212111222211121221111211111122112211222122221212222112211121122211211111111111111111111", "positions_angstrom": [[2.844, 10.114, 12.27], [10.096, 4.706, 9.472], [1.294, 0.679, 9.35], [2.556, 7.418, 8.765], [2.22, 1.079, 12.047], [0.679, 1.123, 12.612], [2.048, 0.667, 7.938], [3.734, 3.728, 6.005], [1.283, 9.632, 9.866], [0.396, 8.59, 7.721], [4.088, 7.032, 8.415], [5.14, 9.681, 6.886], [4.251, 5.845, 7.328], [5.008, 3.582, 14.026], [3.249, 2.072, 12.81], [7.897, 3.761, 12.64], [0.165, 7.289, 9.91], [1.28, 3.861, 11.938], [7.866, 5.01, 7.616], [4.957, 4.532, 6.689], [5.914, 10.472, 8.088], [8.246, 10.461, 9.325], [1.022, 4.642, 8.578], [4.654, 8.32, 7.625], [8.375, 2.047, 10.868], [5.315, 10.234, 13.446], [7.579, 8.41, 7.916], [7.849, 2.363, 8.355], [10.029, 0.22, 13.344], [9.134, 9.117, 5.844], [9.556, 9.378, 12.579], [1.551, 3.405, 7.667], [7.026, 4.109, 10.046], [1.189, 8.236, 9.069], [3.978, 8.003, 13.275], [9.553, 6.124, 10.184], [6.51, 8.758, 10.227], [7.139, 3.821, 8.435], [2.316, 6.281, 12.09], [9.204, 5.132, 5.473], [2.391, 4.828, 11.322], [6.347, 9.361, 5.81], [3.873, 10.435, 6.213], [2.172, 4.951, 9.691], [3.837, 9.647, 13.503], [7.524, 7.031, 5.729], [6.446, 6.821, 11.981], [10.343, 1.409, 9.18], [2.306, 0.413, 6.355], [2.15, 1.466, 10.468], [7.704, 5.474, 6.067], [7.001, 9.549, 8.911], [0.225, 5.644, 5.86], [2.143, 3.384, 6.125], [7.676, 8.526, 6.291], [5.615, 3.677, 7.906], [6.231, 4.824, 5.661], [2.024, 1.841, 5.621], [5.165, 6.656, 9.588], [3.9, 4.277, 11.6], [0.423, 7.21, 5.404], [0.58, 5.734, 7.454], [1.295, 9.807, 5.689], [1.266, 4.502, 5.296], [0.193, 8.676, 6.129], [2.817, 6.901, 13.54], [6.525, 7.1, 10.436], [8.741, 1.47, 9.394], [8.03, 6.596, 9.875], [7.229, 3.127, 11.318], [5.82, 2.485, 11.855], [4.457, 3.115, 12.574], [8.906, 6.952, 21.622], [8.924, 0.817, 17.9], [7.156, 9.704, 23.395], [5.408, 8.416, 23.015], [3.6, 0.23, 19.708], [1.91, 4.432, 21.432], [3.686, 5.276, 19.72], [3.66, 2.022, 23.454], [3.043, 9.897, 14.879], [5.827, 10.141, 17.642], [7.84, 9.555, 15.678], [8.912, 3.173, 23.02], [0.157, 0.588, 21.921], [5.414, 4.424, 21.435], [0.162, 2.022, 23.448], [8.272, 8.485, 18.457], [0.165, 8.513, 19.261], [7.097, 0.32, 19.79], [8.906, 8.416, 23.014], [9.061, 9.948, 19.407], [3.653, 9.706, 23.389], [7.157, 7.264, 23.442], [2.018, 3.098, 17.89], [1.304, 10.514, 17.44], [9.768, 5.0, 17.403], [-0.127, 2.269, 16.245], [7.158, 5.833, 21.915], [5.11, 9.404, 19.416], [5.538, 7.707, 18.392], [7.483, 3.221, 18.669], [6.812, 8.286, 16.907], [0.334, 0.49, 19.795], [0.505, 1.772, 18.044], [3.655, 7.266, 23.441], [3.658, 4.461, 23.387], [1.717, 4.522, 19.292], [8.901, 0.746, 15.833], [0.153, 9.707, 23.386], [3.656, 5.835, 21.915], [8.927, 4.391, 19.265], [7.165, 1.815, 16.028], [7.162, 2.02, 23.456], [3.658, 0.588, 21.927], [0.159, 4.463, 23.383], [1.979, 9.464, 19.219], [5.412, 9.674, 21.437], [1.908, 6.954, 21.617], [5.412, 3.17, 23.022], [1.91, 1.702, 21.633], [0.152, 7.71, 16.42], [5.407, 6.948, 21.625], [2.695, 8.445, 17.431], [1.905, 9.678, 21.431], [8.91, 4.427, 21.432], [1.911, 3.174, 23.018], [5.411, 1.699, 21.64], [1.556, 9.122, 15.927], [0.013, 3.169, 19.484], [8.908, 1.702, 21.636], [7.159, 0.585, 21.928], [0.055, 5.784, 19.755], [10.266, 4.731, 14.403], [5.918, 7.337, 15.351], [1.907, 8.418, 23.011], [3.47, 8.156, 19.778], [5.572, 4.4, 19.101], [0.157, 5.837, 21.91], [7.162, 4.46, 23.39], [8.902, 9.677, 21.435], [6.604, 1.493, 18.02], [9.833, 7.085, 18.019], [0.158, 7.267, 23.437], [8.708, 5.637, 15.479], [7.226, 5.524, 19.777], [6.907, 2.852, 14.303], [1.489, 7.681, 14.109], [8.794, 1.243, 13.781], [3.275, 5.768, 14.617], [6.897, 8.559, 13.437], [4.954, 5.237, 17.341], [3.68, 6.846, 18.213], [1.432, 4.403, 15.954], [9.971, 4.05, 12.637], [0.046, 10.262, 14.846], [1.919, 5.783, 17.771], [7.093, 4.532, 15.225], [5.27, 5.448, 15.37], [8.045, 6.695, 16.976], [5.075, 2.565, 18.574], [9.733, 5.89, 11.785], [8.743, 7.117, 14.131], [10.227, 7.5, 13.057]]}, "run_times": ["melt and quench of 2 cells with the learned potential PET-MAD, 64 runs (164 atoms): 1,986 to 5,424 s each on 4 vCPUs (AMD EPYC, Intel Xeon).", "r²SCAN relaxation, 128 runs (164 atoms): 110 to 802 s each on 16 vCPUs (AMD EPYC, Intel Xeon).", "HSE06 single point, 4 runs (164 atoms): 373 to 626 s each on 16 vCPUs (AMD EPYC, Intel Xeon)."]}